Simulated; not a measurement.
{"film": "amorphous silicon oxycarbide with 9% C and no H", "guest": "W", "charge": "0", "method": "Plane-wave PAW DFT in our DFT code, at Γ, in fixed periodic cells with one added atom of the guest. Many starts were proposed by a learned potential, and r²SCAN found every structure here, with a cutoff of 330 eV, coarse grids and a held total spin. Energies are single points at those structures, with a free spin and the program's search for lower electronic states, in r²SCAN, r²SCAN+rVV10 and PBEsol at 570 eV, and in HSE06 and DD-PBE0 at 510 eV. (The cutoffs are smooth, and the program's warnings quote their upper ends, 10% higher.) Another method may prefer another site, spin or path than r²SCAN's. DD-PBE0 is PBE0 with 1/ε∞ of exact exchange, here 0.39. A full shell with a wide gap was tested for a magnetic state only in r²SCAN. There is no spin–orbit coupling, and no thermal or zero-point term. A cell's highest filled and lowest empty Kohn–Sham levels are given where they lie at the guest, shifted for its images, which can put them outside the gap.", "cells": "The film is modelled by 5 periodic cells, with no surface, which were chosen from 12 for a low energy and a wide gap. Each was built from chosen groups, with no dangling bond, by Wooten, Winer and Weaire's bond switching on our own rough springs, at a chosen 2.3 g/cm³, so its chemistry is assumed, and a deposited film has more defects. The learned potential PET-MAD-S 1.6 then relaxed each, with or without a brief anneal, and kept whichever of 50 or more local disturbances lowered it, and r²SCAN+rVV10 relaxed it to zero stress. This record uses 3 of them.", "check_against_measurements": "This film and charge haven't been checked. In the method's main check, which it missed, singly charged ions' barriers in SiO₂ and As₂Se₃ were about a quarter too low. Six looser comparisons were from 56% too low to 31% too high, and four disputed or doubtful measurements were missed by factors of 2 to 9.", "known_errors": "Cells' barriers scatter by a median 21% of their mean. A missed chain leaves a barrier too high, and a missed site too low. Searched twice as hard from another seed, 11 barriers under 2.8 eV moved by a mean of 7% (37% at worst). Higher ones are usually too high: 11 moved by a mean of 12% (39% at worst), mostly downwards. The RPA, at r²SCAN's structures, differed from 113 full shells' barriers by a mean of 4%, and VASP's r²SCAN from 14 barriers by 1%. In cells four times as large, 9 barriers at charge +1 moved by a mean of 1.4%, and 3 other saddles weren't found again. Real films have rarer and deeper traps, and other defects, than a few small cells do.", "film_alone": {"atoms_in_a_cell": {"Si": 42, "C": 10, "O": 64}, "density_g_per_cm3": 2.38, "r²SCAN_permittivity_at_Γ_as_a_median_of_three_cells": {"static": 4.67, "optical": 2.57}, "gap_at_Γ_eV": {"r²SCAN": 5.34, "r²SCAN+rVV10": 5.29, "PBEsol": 4.69, "HSE06": 6.15, "DD-PBE0": 8.11}}, "definitions": "A cell's barrier is the highest top on the lowest chain of hops found that takes the guest from its lowest site to a site at least 10 Å away, and counts from the lowest site. The search, in r²SCAN, pulled the guest from the low sites in many directions, ran elastic bands between some of them, converged the saddles that mattered, and relaxed to both sides of each. The other methods were run only at the first site and r²SCAN's one or two highest tops, so they can miss their own highest. It's that atom's own barrier, with no field and no other defect. The charge is the whole cell's, and the barrier has no correction for its images. The film's strain energy is that of its atoms as they stand, with the guest taken away, over the untouched film. Its lasting change compares the last site with the first, each emptied and relaxed. Two of the film's atoms count as bonded up to 0.33 Å over their covalent radii's sum, unless both are Si, Ge, B or P and they share two or more N, O or C neighbours. A bond is listed as broken or made only if their distance also changes by over 0.5 Å, and a metal's contacts with metals, Si or Ge aren't listed.", "this_charge's_mean_energy_over_the_stablest_at_mid-gap_eV": {"r²SCAN": 0.0, "HSE06": 0.0}, "mean_barrier_eV": {"r²SCAN": 3.7, "r²SCAN+rVV10": 3.65, "PBEsol": 3.62, "HSE06": 3.81, "DD-PBE0": 3.85}, "methods_spread_percent_of_r²SCAN's": 6, "methods_agree_on_the_cells'_order": true, "rates": {"about": "log₁₀ of the rate a second of such a move, from each method's mean barrier, with an assumed prefactor of 10¹³ a second, no field, and the film and the charge unchanged. An error of 0.2 eV is 1.5 powers of ten at 400 °C.", "100 °C": {"r²SCAN": -37.0, "r²SCAN+rVV10": -36.3, "PBEsol": -35.9, "HSE06": -38.5, "DD-PBE0": -39.0, "r²SCAN's_slowest_and_fastest_cells": [-42.4, -31.7]}, "400 °C": {"r²SCAN": -14.7, "r²SCAN+rVV10": -14.3, "PBEsol": -14.1, "HSE06": -15.5, "DD-PBE0": -15.8, "r²SCAN's_slowest_and_fastest_cells": [-17.7, -11.8]}}, "by_cell": {"cell 1": {"search": "14 paths that a learned potential proposed, 888 pulls (335 of them drawing together atoms of the film that had lost a bond) and 19 bands met 340 sites and 92 converged saddles, in 30,354 force calls, of which the last 7,620 gained little or nothing.", "barrier_eV": {"r²SCAN": 4.1, "r²SCAN+rVV10": 4.08, "PBEsol": 4.09, "HSE06": 4.26, "DD-PBE0": 4.31}, "r²SCAN": {"lowest_site": {"film's_bonds_changed": {"broken": {"Si–C": 2, "Si–O": 1}, "made": {"Si–Si": 1, "Si–O": 1}}, "neighbours_Å": "O 1.92, C 2.26, C 2.32, Si 2.36, Si 2.51, O 2.86", "guest's_Bader_charge_e": 1.1, "cell's_moment_μB": 2.0, "guest's_Hirshfeld_moment_μB": 1.29, "highest_filled_level": {"over_the_film's_valence_edge_eV": 2.5, "share_on_the_guest": 0.53}, "lowest_empty_level": {"over_the_film's_valence_edge_eV": 3.66, "share_on_the_guest": 0.42}, "film's_strain_energy_eV": 8.73, "atoms_within_3.6_Å_of_the_guest_xyz": "O 1.13 -1.40 -0.67; C -2.11 0.77 0.26; C -0.05 0.81 2.17; Si 1.62 1.72 -0.02; Si 0.01 1.77 -1.78; Si -1.78 0.29 2.00; O -1.45 -1.15 -2.19; O -1.84 -1.37 2.00; O 1.68 2.16 -1.61; Si -2.07 2.56 0.00; O 2.26 -1.08 2.14; Si -0.05 2.62 2.03; O 2.85 1.45 1.00; O 0.07 -3.13 1.25; O 0.98 3.26 0.72; O -0.63 1.23 -3.20; Si 1.68 -2.71 -1.43; Si -0.69 -0.38 -3.42; O 0.86 -0.79 -3.40"}, "highest_top": {"distance_from_the_lowest_site_Å": 4.0, "film's_bonds_changed_since_then": {"broken": {"Si–Si": 1, "Si–O": 1, "Si–C": 1}, "made": {"Si–C": 2, "Si–O": 1}}, "neighbours_Å": "O 2.06, O 2.20, Si 2.32, O 2.34, Si 2.54, C 2.97", "guest's_Bader_charge_e": 0.62, "cell's_moment_μB": 2.0, "guest's_Hirshfeld_moment_μB": 1.59, "highest_filled_level": {"over_the_film's_valence_edge_eV": 2.44, "share_on_the_guest": 0.58}, "lowest_empty_level": {"over_the_film's_valence_edge_eV": 3.47, "share_on_the_guest": 0.61}, "film's_strain_energy_eV": 3.61, "atoms_within_3.6_Å_of_the_guest_xyz": "O 0.77 1.09 1.58; O -0.14 -1.79 -1.27; Si 0.56 -2.24 0.23; O -1.77 1.21 -0.94; Si -2.50 0.29 0.33; Si -0.55 0.57 2.58; C -0.52 -1.26 2.64; Si 2.44 1.12 1.44; O 0.77 2.55 -1.55; C -2.63 -1.65 0.33; Si -1.73 -2.25 -1.32; O 2.93 -0.36 1.11; C -2.29 1.09 1.96; O 2.70 2.11 0.23; O 2.05 -2.82 0.35; O -2.16 -1.23 -2.52; O -0.42 -3.52 0.55"}, "hops": [{"top_eV": 4.02, "neighbours_at_the_top_Å": "O 1.94, O 1.99, Si 2.32, Si 2.32, O 2.40, O 2.84", "next_site_eV": 1.79, "neighbours_there_Å": "O 1.88, O 1.89, O 1.95, Si 2.32", "guest_moves_Å": 2.0, "film's_largest_move_Å": 2.2, "lesser_sites_passed": 4}, {"top_eV": 3.64, "top_is": "the highest point of a pull or a band, as no saddle converged", "neighbours_at_the_top_Å": "O 1.86, O 2.00, O 2.01, Si 2.42, Si 2.45", "next_site_eV": 2.01, "neighbours_there_Å": "O 1.72, O 2.33, O 2.35, Si 2.44, Si 2.46", "guest_moves_Å": 2.0, "film's_largest_move_Å": 2.3, "lesser_sites_passed": 4}, {"top_eV": 4.1, "neighbours_at_the_top_Å": "O 2.06, O 2.20, Si 2.32, O 2.34, Si 2.54, C 2.97", "next_site_eV": 2.03, "neighbours_there_Å": "C 2.22, C 2.24, O 2.32, Si 2.35, C 2.36, Si 2.44, Si 2.61", "guest_moves_Å": 2.9, "film's_largest_move_Å": 2.2, "lesser_sites_passed": 7}, {"top_eV": 3.8, "top_is": "the highest point of a pull or a band, as no saddle converged", "neighbours_at_the_top_Å": "C 1.87, Si 2.38, Si 2.43, O 2.44, C 2.65", "next_site_eV": 2.02, "neighbours_there_Å": "C 1.88, Si 2.41, Si 2.43, O 2.71, O 2.85", "guest_moves_Å": 2.3, "film's_largest_move_Å": 1.7, "lesser_sites_passed": 5}, {"top_eV": 3.36, "top_is": "the highest point of a pull or a band, as no saddle converged", "neighbours_at_the_top_Å": "O 2.02, O 2.44, Si 2.51, O 2.54", "next_site_eV": 2.23, "neighbours_there_Å": "O 2.03, O 2.24, O 2.25, O 2.37, Si 2.41, Si 2.54", "guest_moves_Å": 2.1, "film's_largest_move_Å": 1.0, "lesser_sites_passed": 1}, {"top_eV": 4.06, "neighbours_at_the_top_Å": "O 1.87, O 2.00, O 2.33, Si 2.50", "next_site_eV": 2.84, "neighbours_there_Å": "O 1.70, O 2.32, Si 2.44, Si 2.49", "guest_moves_Å": 3.0, "film's_largest_move_Å": 3.0, "lesser_sites_passed": 5}], "film's_bonds_changed_at_the_end": {"broken": {"Si–Si": 1, "Si–O": 3}, "made": {"Si–C": 2, "Si–O": 1}}, "lasting_change_in_the_film_eV": 0.0}}, "cell 2": {"search": "7 paths that a learned potential proposed, 749 pulls (294 of them drawing together atoms of the film that had lost a bond) and 18 bands met 318 sites and 61 converged saddles, in 27,502 force calls, of which the last 7,513 gained little or nothing.", "barrier_eV": {"r²SCAN": 3.31, "r²SCAN+rVV10": 3.24, "PBEsol": 3.03, "HSE06": 3.51, "DD-PBE0": 3.62}, "r²SCAN": {"lowest_site": {"film's_bonds_changed": {"broken": {"Si–O": 2}}, "neighbours_Å": "O 1.68, O 2.24, Si 2.43, Si 2.44", "guest's_Bader_charge_e": 1.11, "cell's_moment_μB": 0, "highest_filled_level": {"over_the_film's_valence_edge_eV": 2.38, "share_on_the_guest": 0.69}, "lowest_empty_level": {"over_the_film's_valence_edge_eV": 4.04, "share_on_the_guest": 0.58}, "film's_strain_energy_eV": 9.78, "atoms_within_3.6_Å_of_the_guest_xyz": "O -0.09 -1.43 0.87; O 1.44 1.40 -0.98; Si -2.08 1.14 0.54; Si -0.82 -0.77 -2.17; O 0.74 -1.11 -2.80; O -2.14 2.11 -0.82; Si 0.93 3.02 -1.17; O 0.09 3.40 0.11; O -2.08 2.22 1.79; Si 2.59 0.99 -2.21; O -3.52 0.35 0.67"}, "highest_top": {"distance_from_the_lowest_site_Å": 1.9, "film's_bonds_changed_since_then": {"broken": {"Si–O": 2}, "made": {"Si–O": 2}}, "neighbours_Å": "O 1.82, O 1.86, O 2.16, Si 2.44, O 2.48", "guest's_Bader_charge_e": 1.54, "cell's_moment_μB": 0.0, "guest's_Hirshfeld_moment_μB": 0.14, "highest_filled_level": {"over_the_film's_valence_edge_eV": 2.57, "share_on_the_guest": 0.49}, "lowest_empty_level": {"over_the_film's_valence_edge_eV": 3.71, "share_on_the_guest": 0.44}, "film's_strain_energy_eV": 11.19, "atoms_within_3.6_Å_of_the_guest_xyz": "O 0.93 0.34 1.52; O -0.96 0.78 -1.38; O -0.31 -1.84 -1.09; Si -1.30 -1.99 0.54; O 1.09 2.19 -0.42; Si -0.02 1.64 2.22; O 2.53 0.11 -1.47; Si 1.96 1.63 -1.68; Si -1.58 0.48 -2.86; O -2.84 -1.68 0.04; Si 0.00 -2.19 -2.69; O 1.05 1.49 -2.99"}, "hops": [{"top_eV": 1.25, "neighbours_at_the_top_Å": "O 1.68, Si 2.45, Si 2.61", "next_site_eV": 0.39, "neighbours_there_Å": "O 1.69, O 1.93, Si 2.38, Si 2.53", "guest_moves_Å": 1.8, "film's_largest_move_Å": 1.0, "lesser_sites_passed": 1}, {"top_eV": 2.66, "neighbours_at_the_top_Å": "O 1.83, O 1.91, O 2.39, Si 2.45, O 2.73", "next_site_eV": 0.9, "neighbours_there_Å": "O 1.81, O 1.87, O 1.92, Si 2.35, O 2.38", "guest_moves_Å": 1.7, "film's_largest_move_Å": 2.6, "lesser_sites_passed": 1}, {"top_eV": 3.31, "neighbours_at_the_top_Å": "O 1.82, O 1.86, O 2.16, Si 2.44, O 2.48", "next_site_eV": 0.69, "neighbours_there_Å": "O 1.68, O 2.21, Si 2.38, Si 2.46, O 2.68", "guest_moves_Å": 2.1, "film's_largest_move_Å": 2.8, "lesser_sites_passed": 1}, {"top_eV": 2.92, "top_is": "the highest point of a pull or a band, as no saddle converged", "neighbours_at_the_top_Å": "O 1.91, Si 2.17, O 2.23, O 2.25, O 2.79", "next_site_eV": 0.51, "neighbours_there_Å": "O 1.86, O 1.86, Si 2.43, Si 2.56, O 2.62", "guest_moves_Å": 1.7, "film's_largest_move_Å": 1.6, "lesser_sites_passed": 1}, {"top_eV": 2.95, "neighbours_at_the_top_Å": "O 2.01, O 2.19, O 2.30, C 2.44, Si 2.51, Si 2.73", "next_site_eV": 0.29, "neighbours_there_Å": "C 1.98, C 2.10, C 2.18, Si 2.28, O 2.32", "guest_moves_Å": 5.0, "film's_largest_move_Å": 1.5, "lesser_sites_passed": 4}, {"top_eV": 3.13, "top_is": "the highest point of a pull or a band, as no saddle converged", "neighbours_at_the_top_Å": "O 1.89, O 2.18, C 2.23, C 2.30, Si 2.31, C 2.36, Si 2.40, Si 2.57", "next_site_eV": 1.24, "neighbours_there_Å": "O 1.72, O 2.16, Si 2.33, C 2.36, C 2.62, Si 2.84", "guest_moves_Å": 4.1, "film's_largest_move_Å": 2.6, "lesser_sites_passed": 8}], "film's_bonds_changed_at_the_end": {"broken": {"Si–O": 2}, "made": {"Si–O": 2}}, "lasting_change_in_the_film_eV": 0.0}}, "cell 3": {"search": "9 paths that a learned potential proposed, 651 pulls (224 of them drawing together atoms of the film that had lost a bond) and 26 bands met 279 sites and 56 converged saddles, in 25,051 force calls, of which the last 7,672 gained little or nothing.", "barrier_eV": {"r²SCAN": 3.69, "r²SCAN+rVV10": 3.62, "PBEsol": 3.75, "HSE06": 3.67, "DD-PBE0": 3.62}, "r²SCAN": {"lowest_site": {"film's_bonds_changed": {"broken": {"Si–O": 2}, "made": {"Si–Si": 1}}, "neighbours_Å": "O 1.94, O 2.12, O 2.13, Si 2.46, Si 2.46", "guest's_Bader_charge_e": 1.17, "cell's_moment_μB": 2.0, "guest's_Hirshfeld_moment_μB": 1.57, "highest_filled_level": {"over_the_film's_valence_edge_eV": 2.34, "share_on_the_guest": 0.58}, "lowest_empty_level": {"over_the_film's_valence_edge_eV": 3.9, "share_on_the_guest": 0.64}, "film's_strain_energy_eV": 8.33, "atoms_within_3.6_Å_of_the_guest_xyz": "O -0.02 1.70 0.93; O 0.31 -2.10 0.10; O -1.39 -1.05 -1.22; Si 1.27 -0.19 -2.09; Si -0.62 1.41 -1.92; Si -0.87 -2.61 -0.85; Si -0.78 3.00 0.27; O 0.53 0.98 -3.02; Si -2.95 -0.61 -1.62; O 0.89 -1.47 -2.97; O -2.38 2.58 0.29; O 2.87 -0.43 -2.08; C -2.58 1.10 -2.23"}, "highest_top": {"distance_from_the_lowest_site_Å": 8.8, "film's_bonds_changed_since_then": {"broken": {"Si–O": 2}, "made": {"Si–O": 4}}, "neighbours_Å": "O 1.85, O 2.08, Si 2.30, O 2.41, O 2.74", "guest's_Bader_charge_e": 1.1, "cell's_moment_μB": 2.0, "guest's_Hirshfeld_moment_μB": 1.48, "highest_filled_level": {"over_the_film's_valence_edge_eV": 3.04, "share_on_the_guest": 0.66}, "lowest_empty_level": {"over_the_film's_valence_edge_eV": 4.13, "share_on_the_guest": 0.68}, "film's_strain_energy_eV": 8.22, "atoms_within_3.6_Å_of_the_guest_xyz": "O -1.20 -1.29 0.58; O -0.09 1.91 -0.81; Si 2.05 -0.98 0.36; O -2.22 0.93 0.01; O 1.76 0.77 -1.95; Si -1.67 1.93 -1.20; O -0.92 -1.38 -2.62; Si -1.07 -2.89 0.57; Si 1.44 2.46 -1.33; O 2.29 -2.34 -0.61; O -1.84 1.15 -2.58; O 0.05 -1.31 3.20"}, "hops": [{"top_eV": 3.43, "neighbours_at_the_top_Å": "O 2.06, O 2.08, O 2.17, C 2.27, Si 2.35, C 2.41", "next_site_eV": 0.25, "neighbours_there_Å": "O 2.01, C 2.10, C 2.18, O 2.25", "guest_moves_Å": 2.2, "film's_largest_move_Å": 2.8, "lesser_sites_passed": 5}, {"top_eV": 2.53, "neighbours_at_the_top_Å": "O 2.12, C 2.26, O 2.27, Si 2.44, Si 2.50, O 2.50", "next_site_eV": 0.79, "neighbours_there_Å": "O 1.92, O 2.18, C 2.29, Si 2.36, Si 2.54", "guest_moves_Å": 2.1, "film's_largest_move_Å": 2.5, "lesser_sites_passed": 3}, {"top_eV": 3.18, "top_is": "the highest point of a pull or a band, as no saddle converged", "neighbours_at_the_top_Å": "O 1.89, O 2.23, Si 2.30", "next_site_eV": 1.19, "neighbours_there_Å": "O 1.70, O 2.30, Si 2.47, Si 2.52", "guest_moves_Å": 2.6, "film's_largest_move_Å": 1.9, "lesser_sites_passed": 2}, {"top_eV": 3.62, "neighbours_at_the_top_Å": "O 1.92, O 2.12, Si 2.22", "next_site_eV": 1.86, "neighbours_there_Å": "O 1.90, O 1.93, Si 2.24", "guest_moves_Å": 3.1, "film's_largest_move_Å": 2.5, "lesser_sites_passed": 4}, {"top_eV": 3.22, "neighbours_at_the_top_Å": "O 1.86, Si 2.42", "next_site_eV": 1.27, "neighbours_there_Å": "O 1.88, O 1.92, Si 2.40, Si 2.46, O 2.49", "guest_moves_Å": 6.0, "film's_largest_move_Å": 2.0, "lesser_sites_passed": 7}, {"top_eV": 3.69, "neighbours_at_the_top_Å": "O 1.85, O 2.08, Si 2.30, O 2.41, O 2.74", "next_site_eV": 0.26, "neighbours_there_Å": "O 1.90, O 2.05, O 2.37, O 2.37, Si 2.40, Si 2.64", "guest_moves_Å": 4.9, "film's_largest_move_Å": 2.0, "lesser_sites_passed": 7}], "film's_bonds_changed_at_the_end": {"broken": {"Si–O": 2}, "made": {"Si–O": 2}}, "lasting_change_in_the_film_eV": 0.0}}}, "doubts": ["Some of these results are doubtful; see the notes after them."], "notes_on_the_results": {"doubts": ["At the highest top in cell 2, the state in DD-PBE0 has opposite spins on different atoms, but the structure was found without spin.", "At the highest top in cell 2, the program questions the state or energy in PBEsol (changed_orbitals).", "At the highest top in cell 3, the state in HSE06 and DD-PBE0 has a moment of about 4 μB, but the structure was found with 2."]}, "run_times": ["further relaxations at one charge, in r²SCAN at the searches' cutoff, in our DFT code, 3 runs (117 atoms): 125 to 207 s each on one H100.", "a stretch of the search for hops, in r²SCAN at the searches' cutoff, in our DFT code, 8 runs (117 atoms): 566 to 4,225 s each on one H100.", "searches for saddles and their ends with a learned potential, and not DFT, 6 runs (117 atoms): 651 to 841 s each on one shared H100.", "saddles from proposed paths, in r²SCAN at the searches' cutoff, in our DFT code, 3 runs (117 atoms): 231 to 914 s each on one H100.", "single points in r²SCAN, with the search for lower states, in our DFT code, 9 runs (116 to 117 atoms): 450 to 1,645 s each on 8 vCPUs (AMD EPYC 9755).", "single points in r²SCAN, then r²SCAN+rVV10, then PBEsol, with the search for lower states, in our DFT code, 9 runs (117 atoms): 281 to 758 s each on 8 vCPUs (AMD EPYC 9755).", "single points in HSE06, then DD-PBE0, with the search for lower states, in our DFT code, 9 runs (117 atoms): 35 to 88 s each on one H100.", "relaxations of the film with the guest taken out, in r²SCAN at the searches' cutoff, in our DFT code, 3 runs (116 atoms): 328 to 500 s each on 4 vCPUs (AMD EPYC 9755).", "bands that could complete a lower chain, in r²SCAN at the searches' cutoff, in our DFT code, 2 runs (117 atoms): 55 to 179 s each on one H100."]}